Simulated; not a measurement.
{"formula": "Cs2CeBr2Cl4", "space_group": "I4/mmm", "property": "Bader charges", "method": {"name": "r²SCAN+rVV10, with Bader's analysis of the density", "program": "our DFT code", "known_error": "In our tests on over 100 crystals, our DFT code's and VASP's mean charges of an element differed by 0.01 e in the median, and by about 0.3 e at most, in perchlorates, where our DFT code's match a calculation with all the electrons."}, "notes": ["A Bader charge is not an oxidation state: in a salt it's usually smaller, and in an alloy it also counts how the atoms share the space.", "Our own script averages the atoms' charges, and gives any maximum of the density on a bond between two like atoms of a non-metal or metalloid to those atoms.", "The remaining notes are on the crystal's structure and ground state.", "The gap of a halide in r²SCAN+rVV10 is typically 25 to 35% too narrow, by our tests."], "structure": {"cell": {"a": 7.586, "c": 10.575}, "sites": [["Cs", "4d", 0, 0.5, 0.25], ["Ce", "2a", 0, 0, 0], ["Br", "4e", 0, 0, 0.2622], ["Cl", "8h", 0.244, 0.244, 0]], "relaxed_in": "r²SCAN+rVV10", "starting_structure": "a calculated one from the Alexandria database"}, "values": {"mean_charges_e": {"Cs": 0.87, "Ce": 2.13, "Br": -0.61, "Cl": -0.66}, "mean_basin_volumes_Å3": {"Cs": 38.1, "Ce": 17.6, "Br": 38.3, "Cl": 33.4}}, "ground_state": {"method": "r²SCAN+rVV10", "program": "our DFT code", "energy_above_hull_meV_per_atom": 7, "magnetic_order": "none"}, "run_times": {"this_property": ["Our DFT code, r²SCAN+rVV10 single point with Bader charges (9 atoms, 5×5×5 k-mesh): 63 s on 4 vCPUs (Intel Xeon)."]}}